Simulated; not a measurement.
{"subject": "InAs with Cr on 3.12% of the In sites (5.6×10²⁰ cm⁻³)", "series": ["Dopants on 3.12% of the In sites of InAs (5.6×10²⁰ cm⁻³)", "Cr on In in InAs"], "host": {"name": "InAs", "space_group": "F-43m", "conventional_vectors_ang": {"a": [6.082, 0.0, 0.0], "b": [0.0, 6.082, 0.0], "c": [0.0, 0.0, 6.082]}, "about": "Its lattice was relaxed beforehand in our DFT code, with r²SCAN+rVV10.", "conduction_edge_at": "Γ", "valence_edge_at": "Γ"}, "cell": {"about": "One neutral dopant in a periodic cell with the undoped lattice, so the dopants form an ordered array, all of them substitutional, with no pairs, clusters or compensating defects. It doesn't show whether so much can be dissolved, or how much of it would be active in a real sample. In particular, one neutral dopant can't form a negative DX centre by taking another's electron.", "formula": "In31As32Cr", "nearest_dopants_apart_ang": 12.2, "vectors_ang": [[12.165, 0.0, 0.0], [0.0, 12.165, 0.0], [0.0, 0.0, 12.165]]}, "structure": {"method": "r²SCAN in VASP 6.6.1 (our patched build), on a k-mesh of 3×3×3, through Γ, with our own optimiser. PBEsol first relaxed 7 starts with no symmetry in a cell of 64 atoms: the dopant on its site, with its neighbours moved out or in, with a bond broken in either of two ways, and shaken. r²SCAN then relaxed the lowest few there, each with the symmetry that it nearly had, and the best once more with no symmetry and a bond stretched. That search was repeated in a cell of 32 atoms, where free electrons cost more, and its best form, if new, was tried too. A form with less symmetry is taken only if it's lower by about 0.03 eV. In r²SCAN, a dopant whose valence differs from the replaced atom's began with a moment, and unless one is given lost it, or was lower without it. A hybrid's own relaxation, which wasn't run, might trap a carrier that this leaves free.", "known_error": "The search can miss a lower form for a dopant with two or more spare electrons. ", "site": "In site, beside 4 As", "point_group": "-43m", "keeps_the_site's_symmetry": true, "dopant's_move_ang": 0.0, "bonds_ang": ["As 2.476", "As 2.476", "As 2.476", "As 2.476"], "moment_bohr_magnetons": 2.93, "the_replaced_atom's_bonds_ang": ["As 2.634", "As 2.634", "As 2.634", "As 2.634"], "atoms_near_the_dopant_ang": ["Cr 0.000 0.000 0.000", "As 1.429 1.429 1.429", "As 1.429 -1.429 -1.429", "As -1.429 1.429 -1.429", "As -1.429 -1.429 1.429"]}, "lattice_strain": {"method": "r²SCAN in VASP 6.6.1 (our patched build): the doped cell's stress, less the undoped cell's and corrected for the plane waves' cutoff and the forces left on its atoms, over the host's stiffness. This is the strain that would free the cell, to first order, averaged over the dopant's orientations. It includes the free carriers' own effect. The bands below are at the undoped lattice, and the gap's further change is the undoped host's under this strain, in r²SCAN.", "known_error": "Against measured lattices, for 17 dopants in Si, Ge, diamond, GaAs, GaSb and two oxides, the median error in the strain over the dopants' density was 0.25 Å³, or 9%, with every sign right, which passed our check. In those oxides, Nb's in SrTiO₃ was 1% too large, and Sn's in In₂O₃ 37% too small. It has no layered host.", "mean_linear_strain_percent": -0.205, "linear_strain_over_the_dopants'_density_ang3": -3.7, "gap's_further_change_eV": 0.034}, "bands": {"method": "Each method is a self-consistent run in VASP 6.6.1 (our patched build) on the structure above, with a Gaussian smearing of 0.08 eV and no spin–orbit coupling. Our own script unfolds its orbitals by projecting them on the host's Bloch states. A doped cell's band edge is where most of the weight of the host's edge state has gone, so the dopant's own states may lie in the gap beyond it. Where the dopant splits degenerate states, an edge or valley is the mean of those that fold onto one k-point of the cell. Changes are from the same cell with no dopant, and an edge's own shift is against the mean potential at the cores of the host's atoms beyond the dopant's neighbours. A share on an atom is that of the weight within all the atoms' spheres. Carriers count as free where over half of their orbital (or 35%, if that gives a whole number of them) lies on the host's few states nearest the edge, or nearly all on its nearest dozen, and the edge itself holds some. Two filled orbitals that share one such state evenly count as one. The plane waves reach 430 eV, with the PAW files As_GW, Cr_sv_GW and In_d_GW. The structure and its strain were calculated with Cr_pv. The array folds host states near the conduction edge onto each other, and the dopant's self-consistent potential mixes them. The scattering potential is the root-mean-square matrix element between those that first become nearly level, about 1.27 eV from the edge and 0.90 Å⁻¹ apart, times the cell's volume. Where a second band is nearly level at the same wavevector, the mean includes the element with it too, which may be zero by symmetry. In the Born approximation the rate of scattering between them goes as its square. It isn't a mobility, and says nothing of scattering between other states. It's left out where the dopant mixes them strongly with further levels. Levels are from the doped cell's valence edge, and their ranges are over the k-points that were run. The dopant's own are the states with over a quarter of their weight on it, within the energies that were looked at. For these levels, an edge that isn't well defined is taken as the undoped cell's, aligned by the potential at the cores, or, in a cell with no free carriers or partly filled band, as its lowest empty level, if that is higher.", "known_error": "Which of a dopant's carriers are bound, and its own levels, weren't checked against measurements, and one dopant in a cell can't be a mixture of charge states. Mo on 6.25% of In₂O₃'s In sites has no free electrons here in HSE06, though measured Mo-doped films have 2 to 5×10²⁰ cm⁻³. In our tests on F in ZnO and Al in Si, a cutoff of 620 eV with finer grids moved the meta-GGAs' change of gap, Fermi level and mass by at most 1%. For Al in 54 atoms of Si, a finer k-mesh moved HSE06's by 3%, 1% and under 1%. The array's shape matters. For 147 dopants in two shapes of cell, scaled to one concentration, r²SCAN's change of gap differed by a median of 0.012 eV (28% of it), and for one in ten by over 0.04 eV, or more than its own size. ", "r²SCAN, a meta-GGA": {"k_mesh": "6×6×6, shifted off Γ", "spin": "It was started with a moment, and the array's moments are all parallel. An edge's level is the two spins' mean.", "outcome": "It gives no free carriers to the host's bands. The Fermi level lies in a partly filled band of the dopant's own making.", "moment_bohr_magnetons": {"cell": 3.0, "in_the_dopant's_sphere": 3.03, "in_its_neighbours'": -0.34}, "conduction_edge": {"shift_eV": 0.092, "weight_kept_percent": 97, "on_the_dopant_percent": 0.3, "minority_spin_over_majority_eV": 0.02}, "valence_edge": {"note": "It isn't well defined, since the dopant spreads its weight over levels that lie well apart.", "split_in_the_majority_spin_between": [{"shift_eV": -0.249, "weight_percent": 56}, {"shift_eV": 0.602, "weight_percent": 42}]}, "conduction_band_at_the_level_that_one_electron_for_each_dopant_would_reach": {"slope_over_the_undoped_band's": 0.94, "at_each_pair_of_k_points": [0.96, 0.96, 0.96, 0.91], "with_only_the_seven_nearest_put_down_to_the_array": 0.93, "with_the_array's_own_slowing": 0.92, "weight_kept_percent": 92, "on_the_dopant_percent": 2.0, "mostly_in_its_shell": "d", "on_the_replaced_atom_when_undoped_percent": 2.0}, "scattering_potential_for_electrons_eV_ang3": 72.0, "dopant's_own_levels": [{"shell": "d", "lies": "in the valence band", "spin": "majority", "mean_eV": -0.75, "range_eV": [-0.94, -0.63], "filled_percent": 100, "on_the_dopant_percent": 31}, {"shell": "d", "lies": "in the conduction band", "spin": "majority", "mean_eV": 0.34, "range_eV": [0.16, 0.59], "filled_percent": 51, "on_the_dopant_percent": 51}, {"shell": "d", "lies": "in the conduction band", "spin": "majority", "mean_eV": 0.5, "range_eV": [0.45, 0.59], "filled_percent": 1, "on_the_dopant_percent": 48}, {"shell": "d", "lies": "in the conduction band", "spin": "minority", "mean_eV": 2.17, "range_eV": [1.95, 2.52], "filled_percent": 0, "on_the_dopant_percent": 33}], "energies_looked_at_eV": [-1.3, 2.7]}, "TASK, a meta-GGA made for band gaps": {"k_mesh": "6×6×6, shifted off Γ", "spin": "It was started with a moment, and the array's moments are all parallel. An edge's level is the two spins' mean.", "outcome": "The dopant mixes so strongly with the host's valence band that its holes are neither clearly free nor clearly bound, so they are given no number, Fermi level or mass.", "moment_bohr_magnetons": {"cell": 3.0, "in_the_dopant's_sphere": 3.27, "in_its_neighbours'": -0.47}, "conduction_edge": {"shift_eV": 0.096, "weight_kept_percent": 96, "on_the_dopant_percent": 0.2, "minority_spin_over_majority_eV": 0.038}, "valence_edge": {"note": "It isn't well defined, since the dopant spreads its weight over levels that lie well apart.", "split_in_the_majority_spin_between": [{"shift_eV": -0.275, "weight_percent": 53}, {"shift_eV": 0.609, "weight_percent": 45}]}, "impurity_bands_in_the_gap": [{"spin": "majority", "mean_eV": 0.41, "range_eV": [0.18, 0.61], "filled_percent": 33, "on_the_dopant_percent": 49, "on_its_neighbours_percent": 19, "can_hold_electrons": 3}], "dopant's_own_levels": [{"shell": "d", "lies": "in the valence band", "spin": "majority", "mean_eV": -0.74, "range_eV": [-0.96, -0.61], "filled_percent": 100, "on_the_dopant_percent": 34}, {"shell": "d", "lies": "in the gap", "spin": "majority", "mean_eV": 0.36, "range_eV": [0.18, 0.59], "filled_percent": 51, "on_the_dopant_percent": 51}, {"shell": "d", "lies": "in the gap", "spin": "majority", "mean_eV": 0.51, "range_eV": [0.45, 0.59], "filled_percent": 1, "on_the_dopant_percent": 46}], "energies_looked_at_eV": [-1.2, 3.3]}, "LAK, a meta-GGA made for gaps and bonding": {"k_mesh": "6×6×6, shifted off Γ", "spin": "It was started with a moment, and the array's moments are all parallel. An edge's level is the two spins' mean.", "outcome": "It gives no free carriers to the host's bands. The Fermi level lies in a partly filled band of the dopant's own making.", "moment_bohr_magnetons": {"cell": 3.0, "in_the_dopant's_sphere": 3.04, "in_its_neighbours'": -0.36}, "conduction_edge": {"shift_eV": 0.08, "weight_kept_percent": 97, "on_the_dopant_percent": 0.2, "minority_spin_over_majority_eV": 0.016}, "valence_edge": {"note": "It isn't well defined, since the dopant spreads its weight over levels that lie well apart.", "split_in_the_majority_spin_between": [{"shift_eV": -0.219, "weight_percent": 61}, {"shift_eV": 0.689, "weight_percent": 37}]}, "conduction_band_at_the_level_that_one_electron_for_each_dopant_would_reach": {"slope_over_the_undoped_band's": 0.94, "at_each_pair_of_k_points": [0.95, 0.96, 0.95, 0.9], "with_only_the_seven_nearest_put_down_to_the_array": 0.93, "with_the_array's_own_slowing": 0.91, "weight_kept_percent": 91, "on_the_dopant_percent": 2.5, "mostly_in_its_shell": "d", "on_the_replaced_atom_when_undoped_percent": 2.0}, "scattering_potential_for_electrons_eV_ang3": 72.0, "impurity_bands_in_the_gap": [{"spin": "majority", "mean_eV": 0.51, "range_eV": [0.31, 0.69], "filled_percent": 33, "on_the_dopant_percent": 53, "on_its_neighbours_percent": 17, "can_hold_electrons": 3}], "dopant's_own_levels": [{"shell": "d", "lies": "in the gap", "spin": "majority", "mean_eV": 0.47, "range_eV": [0.31, 0.67], "filled_percent": 51, "on_the_dopant_percent": 54}, {"shell": "d", "lies": "in the gap", "spin": "majority", "mean_eV": 0.6, "range_eV": [0.55, 0.67], "filled_percent": 2, "on_the_dopant_percent": 51}, {"shell": "d", "lies": "in the conduction band", "spin": "minority", "mean_eV": 2.38, "range_eV": [2.12, 3.0], "filled_percent": 0, "on_the_dopant_percent": 35}], "energies_looked_at_eV": [-1.2, 2.9]}, "no_result": {"HSE06": "It wasn't run in this cell."}}, "run_times": ["PBEsol relaxation of a doped cell in VASP, 7 runs (64 atoms): 398 to 3,389 s each on 16 vCPUs (AMD EPYC, Intel Xeon).", "r²SCAN relaxation of a doped cell in VASP, 6 runs (32 to 64 atoms): 550 to 7,696 s each on 32 vCPUs (AMD EPYC, Intel Xeon).", "PBEsol relaxation of a doped cell in VASP, 7 runs (32 atoms): 152 to 483 s each on 8 vCPUs (AMD EPYC, Intel Xeon).", "r²SCAN relaxation of a doped cell in VASP, 2 runs (32 atoms): 697 to 900 s each on 16 vCPUs (AMD EPYC, Intel Xeon).", "r²SCAN stress of the doped cell in VASP (64 atoms): 7,774 s on 32 vCPUs (AMD EPYC).", "r²SCAN stress of the undoped cell in VASP (64 atoms): 1,606 s on 32 vCPUs (AMD EPYC).", "r²SCAN bands of the doped cell in VASP (64 atoms): 2,810 s on 32 vCPUs (Intel Xeon).", "r²SCAN bands of the undoped cell in VASP (64 atoms): 1,331 s on 32 vCPUs (AMD EPYC).", "TASK bands of the doped cell in VASP (64 atoms): 2,280 s on 32 vCPUs (Intel Xeon).", "TASK bands of the undoped cell in VASP (64 atoms): 1,557 s on 32 vCPUs (AMD EPYC).", "LAK bands of the doped cell in VASP (64 atoms): 2,506 s on 32 vCPUs (Intel Xeon).", "LAK bands of the undoped cell in VASP (64 atoms): 2,315 s on 32 vCPUs (AMD EPYC)."]}